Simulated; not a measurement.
{"formula": "Zr3O3N2", "space_group": "Cm", "property": "dielectric response", "method": {"name": "r²SCAN perturbation theory, at 0 K", "program": "dft", "known_error": "In our tests against measurements, in r²SCAN, electronic permittivities over 5, in transition metals' compounds, were typically 16% too high (12 crystals), and static ones under 20 in those compounds were 13% off (10, mostly measured at room temperature)."}, "notes": ["The indices and the reflectance, at normal incidence, hold well below the gap and above the vibrations, and the polarisability is by Clausius and Mossotti's relation. A single permittivity is a mean over directions, and the single index and the reflectance follow from the mean electronic permittivity. The principal indices are listed lowest first, and the birefringence is their spread.", "Tensors have x along a and y in the plane of a and b, and a Born tensor is that of the atom at its site's listed position, with a row for each direction of the field. An element's sites are numbered in the structure's order.", "The listed frequencies are harmonic, at Γ and transverse, with each degenerate set given once. Stability away from Γ wasn't calculated.", "The static permittivity is for a cell that keeps its shape, so it leaves out any part from a piezoelectric strain.", "The remaining notes are on the crystal's structure and ground state.", "The gap in r²SCAN is typically 20 to 30% too narrow, by our tests."], "caution": "Some of these results are doubtful; see the notes after them.", "structure": {"cell": {"a": 10.695, "b": 4.01, "c": 10.71, "beta": 90.59}, "sites": [["Zr", "2a", 0, 0, 0], ["Zr", "2a", 0.0063, 0, 0.3839], ["Zr", "2a", 0.045, 0, 0.6924], ["Zr", "2a", 0.6716, 0, 0.193], ["Zr", "2a", 0.7194, 0, 0.5], ["Zr", "2a", 0.7266, 0, 0.8834], ["O", "2a", 0.1098, 0, 0.1952], ["O", "2a", 0.171, 0, 0.8634], ["O", "2a", 0.6166, 0, 0.7005], ["O", "2a", 0.8183, 0, 0.3289], ["O", "2a", 0.8206, 0, 0.0631], ["O", "2a", 0.9075, 0, 0.5561], ["N", "2a", 0.1601, 0, 0.5226], ["N", "2a", 0.565, 0, 0.3633], ["N", "2a", 0.5686, 0, 0.0188], ["N", "2a", 0.9092, 0, 0.8292]], "relaxed_in": "r²SCAN", "starting_structure": "a calculated one from the Materials Project"}, "values": {"static_permittivity": 19.0, "electronic_permittivity": 5.4, "ionic_permittivity": 13.6, "refractive_index": 2.32, "principal_refractive_indices": [2.27, 2.344, 2.354], "birefringence": 0.084, "reflectance_below_the_gap": 0.158, "electronic_polarisability_Å3_per_formula_unit": 16.3, "static_permittivity_tensor": [[15.6, 0, -0.9], [0, 16.9, 0], [-0.9, 0, 24.5]], "electronic_permittivity_tensor": [[5.29, 0, -0.17], [0, 5.54, 0], [-0.17, 0, 5.36]], "born_charges_e": [{"site": "Zr1", "mean": 4.83, "tensor": [[4.99, 0, 0.73], [0, 5.24, 0], [0.78, 0, 4.26]]}, {"site": "Zr2", "mean": 4.98, "tensor": [[5.05, 0, -0.18], [0, 5.69, 0], [0.18, 0, 4.21]]}, {"site": "Zr3", "mean": 5.41, "tensor": [[4.79, 0, -0.51], [0, 4.34, 0], [-1.2, 0, 7.1]]}, {"site": "Zr4", "mean": 5.35, "tensor": [[4.12, 0, -0.32], [0, 4.64, 0], [-0.1, 0, 7.3]]}, {"site": "Zr5", "mean": 5.0, "tensor": [[5.07, 0, -0.11], [0, 5.81, 0], [0.41, 0, 4.11]]}, {"site": "Zr6", "mean": 5.04, "tensor": [[6.43, 0, -0.17], [0, 4.57, 0], [-0.55, 0, 4.12]]}, {"site": "O1", "mean": -2.82, "tensor": [[-1.4, 0, 0.06], [0, -4.05, 0], [0.04, 0, -3.0]]}, {"site": "O2", "mean": -2.77, "tensor": [[-2.46, 0, -0.36], [0, -3.85, 0], [-0.1, 0, -2.02]]}, {"site": "O3", "mean": -2.7, "tensor": [[-1.73, 0, -0.38], [0, -3.63, 0], [-0.02, 0, -2.74]]}, {"site": "O4", "mean": -2.72, "tensor": [[-4.17, 0, -0.27], [0, -0.93, 0], [-0.92, 0, -3.07]]}, {"site": "O5", "mean": -2.61, "tensor": [[-3.89, 0, 0.72], [0, -0.85, 0], [1.04, 0, -3.1]]}, {"site": "O6", "mean": -2.73, "tensor": [[-4.03, 0, -0.48], [0, -0.87, 0], [-0.95, 0, -3.29]]}, {"site": "N1", "mean": -3.63, "tensor": [[-2.5, 0, 0.33], [0, -5.19, 0], [0.18, 0, -3.21]]}, {"site": "N2", "mean": -3.55, "tensor": [[-2.32, 0, 0.28], [0, -5.08, 0], [0.16, 0, -3.26]]}, {"site": "N3", "mean": -3.57, "tensor": [[-2.86, 0, 0.08], [0, -4.66, 0], [-0.28, 0, -3.18]]}, {"site": "N4", "mean": -3.5, "tensor": [[-5.09, 0, 0.59], [0, -1.18, 0], [1.32, 0, -4.22]]}], "infrared_active_frequencies_cm-1": [110, 113, 116, 132, 137, 159, 163, 170, 186, 189, 198, 209, 223, 226, 231, 261, 269, 284, 295, 299, 316, 328, 362, 380, 396, 409, 435, 445, 463, 473, 474, 501, 514, 515, 530, 534, 566, 579, 595, 641, 642, 671, 709, 720, 794], "permittivity_that_each_adds": [0.0, 0.19, 0.01, 0.06, 0.02, 0.0, 0.0, 0.01, 0.05, 0.01, 0.01, 0.0, 0.12, 0.01, 0.02, 0.2, 1.07, 2.58, 0.4, 0.18, 0.97, 0.51, 0.18, 1.39, 0.22, 0.05, 3.02, 0.29, 0.08, 0.28, 0.27, 0.69, 0.07, 0.05, 0.05, 0.07, 0.04, 0.15, 0.0, 0.01, 0.04, 0.03, 0.0, 0.08, 0.08], "other_optical_frequencies_cm-1": [], "highest_polar_longitudinal_frequency_cm-1": 849}, "ground_state": {"method": "r²SCAN", "program": "dft", "energy_above_hull_meV_per_atom": 37, "magnetic_order": "none"}, "notes_on_the_results": {"notes": ["The k-mesh may be coarse for the vibrations. It wasn't refined further, since a small error in their forces would change the static permittivity by under 4%.", "Of the 13.6 that the ions add to the mean permittivity, 3.02 comes from the vibration at 435 cm⁻¹ (kinetic energy 63% O, 24% N and 14% Zr), 2.58 from that at 284 cm⁻¹ (51% O, 34% Zr and 15% N) and 1.39 from that at 380 cm⁻¹ (59% O, 24% Zr and 17% N). The lowest vibration that adds 0.1 or more is at 113 cm⁻¹ (81% Zr), and adds 0.19. The polar vibrations' mean frequency, weighted by what each adds and taken over inverse squares, is 318 cm⁻¹.", "The lowest optical vibration's kinetic energy is 77% Zr and 17% O, and the highest one's 83% N and 14% O.", "The remaining notes are on the crystal's structure and ground state.", "Another structure of this formula, one from the Materials Project in space group Cm too but with its atoms arranged differently, lies 34 meV per atom below the crystal."]}, "run_times": {"this_property": ["r²SCAN DFPT Γ-point phonons, permittivity and Born charges with their ground state (16 atoms, 48 k-points, further k-points of its own for the field's response): 50 s on 16 vCPUs (AMD EPYC)."]}}